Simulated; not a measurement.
{"formula": "AlF3", "space_group": "R-3c", "property": "a dopant's or impurity's charge states, levels and formation energy", "of": {"defect": "Cd on Al's site"}, "series": ["Guests on Al's site in AlF3 (R-3c)", "Cd on Al's site in different crystals"], "results": {"r²SCAN": {"method": {"name": "r²SCAN supercell at one k-point, searched from several starting structures in PBEsol, corrected for its size, and set against HSE06's band edges", "program": "VASP 6.6.1 for the supercells and the alignment of the band edges, and our DFT code for the host's permittivities, gap in HSE06 and competing phases, with our own scripts for the search, the relaxations and the size correction", "known_error": "As it's run here, 23 levels of single acceptors were 0.20 eV from measured ones on average, or 48% of their mean depth, and mostly too deep. It gave no value for 1 more, which may be the harder ones. The tests of the method as it's run here weren't blind: the calculation, and our rules for which values count, were refined after results on those cases had been seen, though nothing was fitted to them. With earlier builds and no larger supercell, a blind test missed our pass mark on 15 acceptors, whose depths were 0.20 eV from measured ones on average (75% of the mean depth), and mostly too large. Formation energies were checked only for 8 interstitial 3d metals in Si, and were 0.43 eV (16%) from measured ones on average, and mostly too low.", "formation_energies": "They are VASP's, and aren't shifted to our DFT code's, since no repeat in that code gave one. Only one of the host's elements is set by our DFT code's formation energy of the host. VASP's PAW files here are lighter, and on 247 binary compounds such files' formation energies differed from our DFT code's by 2% on average, but by up to 0.6 eV an ion in oxides."}, "values": {"stable_charges": null, "transition_levels": null, "formation_energy_with_fermi_level_at_valence_band_top_eV": null, "formation_energy_with_fermi_level_in_mid_gap_eV": null}}, "HSE06": {"method": {"name": "HSE06 supercell at one k-point, with the atoms relaxed from where r²SCAN left them after a search in PBEsol, and corrected for its size", "program": "Our DFT code, after the semilocal runs in VASP 6.6.1, with our own scripts for the search, the relaxations and the size correction", "known_error": "As it's run here, 22 levels of single acceptors were 0.12 eV from measured ones on average, or 29% of their mean depth. It gave no value for 2 more, which may be the harder ones. The tests of the method as it's run here weren't blind: the calculation, and our rules for which values count, were refined after results on those cases had been seen, though nothing was fitted to them."}, "values": {"stable_charges": null, "transition_levels": null}}, "DD-RSH-CAM": {"method": {"name": "DD-RSH-CAM supercell at one k-point, with the atoms relaxed from where r²SCAN left them after a search in PBEsol, and corrected for its size", "program": "Our DFT code, after the semilocal runs in VASP 6.6.1, with our own scripts for the search, the relaxations and the size correction", "known_error": "As it's run here, 20 levels of single acceptors were 0.53 eV from measured ones on average, or 122% of their mean depth, and mostly too deep. We count that as a miss. It gave no value for 4 more, which may be the harder ones. The tests of the method as it's run here weren't blind: the calculation, and our rules for which values count, were refined after results on those cases had been seen, though nothing was fitted to them."}, "values": {"stable_charges": null, "transition_levels": null}}}, "explaining_quantities": {"about": "These are for the first supercell, and the charges that came out stable, except those whose energy is only an estimate. Each functional relaxes from the last one's structure, and stops once it's predicted to gain under 8 meV more (16 in r²SCAN, after its first step), so distances may be a few hundredths of an Å off its own minimum, or still the last one's. One k-point can split bonds that should be equal, by as much as 6% for a soft centre in a narrow gap, and so a splitting of that size doesn't show a real distortion. A guest's move off its site may be false too. Orbitals are Kohn–Sham ones at the supercell's one k-point, which misses the band edges, and count from that functional's own valence-band top with no correction for the cell's charge, so they aren't transition levels. The nearest atoms needn't all be bonded.", "host_band_edges_on_r²SCAN's_structure_with_the_mean_potentials_aligned": {"r²SCAN": {"valence_band_top_eV": 0.0, "conduction_band_bottom_eV": 9.08}, "HSE06": {"valence_band_top_eV": -1.18, "conduction_band_bottom_eV": 9.34}}, "r²SCAN": {"moments_and_shares": "within VASP's atomic spheres", "nearest_atoms_of_the_replaced_atom_Å": {"F": [1.8, 1.8, 1.8, 1.8, 1.8, 1.8]}, "by_charge": {"0": {"is_settled": false, "nearest_atoms_Å": {"F": [2.01, 2.02, 2.03, 2.03, 2.11, 2.12]}, "guest_off_its_site_Å": 0.0, "largest_move_of_a_host_atom_Å": 0.38, "percent_of_the_trapped_carrier_on_the_guest": 46}, "-1": {"is_settled": false, "nearest_atoms_Å": {"F": [2.14, 2.14, 2.14]}, "guest_off_its_site_Å": 0.0, "largest_move_of_a_host_atom_Å": 0.42, "the_cell's_moment_μB": 0, "highest_filled_orbital": {"eV": 1.5, "percent_on_the_guest": 32}, "lowest_empty_orbital": {"eV": 9.46, "percent_on_the_guest": 35}}}}, "HSE06": {"moments_and_shares": "Hirshfeld's and Voronoi's, in our DFT code", "nearest_atoms_of_the_replaced_atom_Å": {"F": [1.8, 1.8, 1.8, 1.8, 1.8, 1.8]}, "by_charge": {"+1": {"is_settled": false, "nearest_atoms_Å": {"F": [2.02, 2.02, 2.02, 2.02, 2.02, 2.02]}, "guest_off_its_site_Å": 0.0, "largest_move_of_a_host_atom_Å": 0.32, "the_cell's_moment_μB": 2, "moment_on_the_guest_μB": 0.4, "highest_filled_orbital": {"eV": 0.04, "percent_on_the_guest": 0}, "lowest_empty_orbital": {"eV": 1.56, "percent_on_the_guest": 22}}, "0": {"is_settled": false, "nearest_atoms_Å": {"F": [2.02, 2.04, 2.04, 2.04, 2.1, 2.11]}, "guest_off_its_site_Å": 0.01, "largest_move_of_a_host_atom_Å": 0.37, "the_cell's_moment_μB": 1, "moment_on_the_guest_μB": 0.28, "highest_filled_orbital": {"eV": 0.95, "percent_on_the_guest": 18}, "lowest_empty_orbital": {"eV": 2.02, "percent_on_the_guest": 30}}, "-1": {"is_settled": false, "nearest_atoms_Å": {"F": [2.12, 2.13, 2.13, 2.13, 2.13, 2.13]}, "guest_off_its_site_Å": 0.0, "largest_move_of_a_host_atom_Å": 0.4, "the_cell's_moment_μB": 0, "highest_filled_orbital": {"eV": 1.54, "percent_on_the_guest": 28}, "lowest_empty_orbital": {"eV": 11.04, "percent_on_the_guest": 12}}}}, "DD-RSH-CAM": {"moments_and_shares": "Hirshfeld's and Voronoi's, in our DFT code", "nearest_atoms_of_the_replaced_atom_Å": {"F": [1.77, 1.77, 1.77, 1.77, 1.77, 1.77]}, "by_charge": {"+1": {"is_settled": false, "nearest_atoms_Å": {"F": [1.95, 1.95, 1.96, 1.96, 1.97, 1.97]}, "guest_off_its_site_Å": 0.01, "largest_move_of_a_host_atom_Å": 0.34, "the_cell's_moment_μB": 2, "moment_on_the_guest_μB": 0.5, "highest_filled_orbital": {"eV": 0.12, "percent_on_the_guest": 3}, "lowest_empty_orbital": {"eV": 5.85, "percent_on_the_guest": 30}}, "0": {"is_settled": false, "nearest_atoms_Å": {"F": [1.94, 1.95, 2.0, 2.01, 2.07, 2.07]}, "guest_off_its_site_Å": 0.01, "largest_move_of_a_host_atom_Å": 0.39, "the_cell's_moment_μB": 1, "moment_on_the_guest_μB": 0.42, "highest_filled_orbital": {"eV": 0.99}, "lowest_empty_orbital": {"eV": 6.55, "percent_on_the_guest": 45}}, "-1": {"is_settled": false, "nearest_atoms_Å": {"F": [2.1, 2.1, 2.1, 2.11, 2.11, 2.11]}, "guest_off_its_site_Å": 0.0, "largest_move_of_a_host_atom_Å": 0.44, "the_cell's_moment_μB": 0, "highest_filled_orbital": {"eV": 1.67, "percent_on_the_guest": 28}, "lowest_empty_orbital": {"eV": 16.13, "percent_on_the_guest": 8}}}}}, "structure": {"host": {"relaxed_in": "r²SCAN", "relaxed_by": "our DFT code", "cell": {"a": 4.884, "c": 12.484}, "sites": [["Al", "6b", 0, 0, 0], ["F", "18e", 0.4135, 0, 0.25]], "starting_structure": "a measured one from the Crystallography Open Database"}, "defect_in_r²SCAN": {"supercell_vectors_Å": [[-4.884, -8.459, 0.0], [-9.768, 0.0, 0.0], [-4.884, -2.82, -8.323]], "the_16_nearest_atoms_from_the_guest_by_charge_Å": {"0, not settled": [["F", -0.68, -1.51, -1.15], ["F", 0.68, 1.52, 1.15], ["F", -1.66, -0.17, 1.15], ["F", 1.66, 0.18, -1.15], ["F", 1.03, -1.41, 1.19], ["F", -1.03, 1.42, -1.19], ["F", 1.39, -3.1, -0.99], ["F", -1.39, 3.11, 0.99], ["F", -2.01, -2.77, 0.99], ["Al", -2.48, -1.43, 2.12], ["Al", 0.0, -2.87, -2.12], ["F", 2.01, 2.77, -0.99], ["Al", 2.48, 1.44, -2.12], ["Al", 0.0, 2.88, 2.12], ["Al", 2.49, -1.47, 2.13], ["Al", -2.49, 1.48, -2.13]], "-1, not settled": [["F", 1.77, 0.16, -1.2], ["F", -1.77, -0.15, 1.2], ["F", -0.75, -1.61, -1.2], ["F", 1.02, -1.46, 1.2], ["F", 0.75, 1.61, 1.2], ["F", -1.02, 1.46, -1.2], ["Al", -2.5, -1.41, 2.11], ["Al", 2.5, 1.41, -2.11], ["Al", -0.03, -2.87, -2.11], ["Al", -2.47, 1.46, -2.12], ["F", -2.01, -2.77, 1.0], ["Al", 2.47, -1.46, 2.11], ["Al", 0.03, 2.87, 2.12], ["F", -1.39, 3.13, 1.0], ["F", 2.01, 2.77, -1.0], ["F", 1.4, -3.13, -1.0]]}}}, "notes": {"on all the methods": ["Charges from +1 to −1 were calculated, in a supercell of 64 atoms whose images lie 9.8 Å apart. There, at one mean-value k-point, away from Γ, VASP relaxed 20 defect structures with PBEsol, and then, with r²SCAN, the best at each charge that the defect held. A relaxation stops, often at its first step in the second functional, once it is predicted to gain under 4 meV more in the first or 8 meV in the second (16 after its first step), and that gain is counted. One that runs out of steps may have up to 50 meV left. The size correction (after Kumagai and Oba) uses a static permittivity of 4.7 to 5.0 by axis.", "No charge more negative than −1 was calculated, so any level at which this Cd takes electrons into its own s shell is missing.", "Only the nearest neighbours are listed, so longer bonds may be left out.", "Every value leaves out spin–orbit coupling, which in r²SCAN hardly changes the host's gap.", "The host was relaxed with its symmetry kept. On a coarser k-mesh that both codes took, VASP's gap with the supercell's PAW files differs from our DFT code's in HSE06 by −0.041 eV (−0.4%), and in DD-RSH-CAM by −0.172 eV (−1.1%). The conduction-band bottom is set by our DFT code's gap, so depths below it from VASP's cells would change by as much against VASP's own.", "DD-RSH-CAM's share of exact exchange comes from the electronic permittivity in r²SCAN, and wasn't made self-consistent. Fitted to the screening in the random-phase approximation on r²SCAN's bands, its inverse range is 1.55 Å⁻¹.", "The search can miss a lower structure. In the quickest 59 settled defects of a random sample, twelve further random starting structures at each charge that they held lowered the least energy at some Fermi level by over 0.1 eV in 8, in r²SCAN's first supercell, and by up to 1.3 eV (26% of that gap). This record's search had no such random structures.", "To scale any error here, 0.1 eV is 0.95% of this crystal's gap in HSE06. The tests and other runs of ours that the methods' notes cite mostly used earlier builds of the programs."], "on r²SCAN": ["The band edges are HSE06's, by our DFT code, 10.5 eV apart, with the top placed by VASP. Aligned by the mean electrostatic potential, HSE06's valence-band top lies 1.18 eV below r²SCAN's, and its conduction-band bottom 0.26 eV above r²SCAN's, whose gap is 9.08 eV with the supercell's settings. Unless it is said below, a deep level stays put while those edges move, so its depth changes by that edge's shift.", "The defect's levels aren't settled, since at a charge of +1 a run didn't finish or didn't settle.", "The study goes on without counting those runs of the defect, so none of the numbers below is settled. That comes from the closed shell's own orbital, counted from the band edge, which avoids the self-interaction that spreads such a carrier. This level moves with that edge, so HSE06's shift is no part of its depth. In our tests a carrier that spreads this far over its neighbours came out 0.2 to 0.3 eV too deep in a cell of the usual size. A missing state could only deepen the acceptor level.", "At a charge of 0 the defect has the trapped hole. 46% of its orbital is on one Cd, with 50% in all on four F nearby.", "Formation energy, not settled: 0.77 eV with the Fermi level in mid-gap (2.40 eV at the valence-band top and −4.49 eV at the conduction-band bottom), under the conditions of growth that favour the defect most, with chemical potentials, counted from the elements at 0 K, of −5.32 eV for Cd and −12.23 eV for Al, in equilibrium with F₂ gas at 1000 K and 1 bar and solid CdF₂ from the Materials Project. Where the energy is below zero, the defect would form until it had moved the Fermi level.", "At a charge of 0 the defect can capture an electron from the conduction-band bottom, which frees 6.89 eV. Its luminescence isn't settled, since its levels aren't, so these numbers are only for information. The atoms then move, by 1.6 amu^½ Å in mass-weighted distance, and give 1.38 eV to phonons, so the emission peaks at 5.51 eV. Of that relaxation, 0.62 eV is the correction for the cell's size, mostly for the ions' polarisation beyond it. The motion and its forces are only those within the cell. By the forces that set off that motion, the phonons' mean energy is 81 meV, and so the Huang–Rhys factor is 17. That makes the band 0.79 eV wide at half its height in the cold, and 0.82 eV at 300 K. The two states' parabolas cross 5.5 eV up, which is the classical barrier to capture without light. Any error in HSE06's gap passes into these energies.", "At a charge of +1 at least one starting structure didn't settle, or moved atoms too far out for this cell, and is left out. At a charge of +1, r²SCAN's own state would be stable. It is left out, since this method can't put a further hole's energy on the same footing as the trapped first one's, so the defect may well turn positive. The search stops at a charge of −1, though the defect may have room for more electrons. So a level may be missing, and the formation energy too high where the Fermi level is high. Runs beyond it were made, but some didn't settle or moved atoms too far out for this cell.", "These further numbers aren't settled. A state at a charge of +1 isn't counted, since this method can't put a further, loosely held hole on the same footing as the trapped first one. If it is counted, then by r²SCAN's own states, at +1, 0 and −1, without the trapped one, (+1/0) lies 1.40 eV above the valence-band top.", "The chemical potentials rest on energies at 0 K in r²SCAN, by our DFT code, of the elements, the host and any competing phases, each relaxed within its symmetry and searched for lower magnetic states in small cells. Those phases were picked from lists of known and predicted crystals by earlier calculations and learned potentials' estimates, so one may have been missed. Unmeasured cells that seem to be only the host with a little of the guest weren't counted."], "on HSE06": ["The defect's levels aren't settled, since at a charge of +1 a run didn't finish or didn't settle. The study goes on without counting those runs of the defect, so none of the numbers below is settled.", "Our DFT code then relaxed the perfect cell and four of the defect's structures in HSE06, on the same lattice. The perfect cell's atoms moved by up to 0.01 Å, which gained 0.02 eV, and the defect's structures were given the same moves beforehand. The valence-band top and the gap of 10.54 eV are HSE06's by our DFT code for the crystal's own cell, whose atoms were relaxed likewise, but on a k-mesh and with its symmetry kept. That widened the gap by 0.03 eV.", "At each structure's end our DFT code searched for a lower electronic state, with the net spin free. The atoms were held in that search, so it can miss a state that is lower only once they have moved. For the states that count it found none more than 0.03 eV lower.", "That study's energy at a charge of 0 isn't plain r²SCAN's, whose self-interaction tends to spread a carrier. The trapped hole's energy is taken from its orbital, as calculated in the same structure without that carrier.", "At a charge of −1, it has 6 F at 2.13 Å, where Al had 6 F at 1.80 Å. At a charge of 0, with one unpaired electron and 90% of the atoms' spin on one Cd and four F, it has 6 F at 2.02 to 2.11 Å, where Al had 6 F at 1.80 Å. At a charge of +1, with two unpaired electrons and 88% of the atoms' spin on one Cd and six F, it has 6 F at 2.02 Å, where Al had 6 F at 1.80 Å.", "The defect's own relaxation in HSE06 gained 0.10 eV at +1, 0.01 eV at 0 and 0.02 eV at −1. Methods can differ by half an eV or more on such a carrier, even on one structure.", "At a charge of 0 the defect can capture an electron from the conduction-band bottom, which frees 8.39 eV. Its luminescence isn't settled, since its levels aren't, so these numbers are only for information. The atoms then move, by 1.4 amu^½ Å in mass-weighted distance, and give 1.27 eV to phonons, so the emission peaks at 7.12 eV. Of that relaxation, 0.63 eV is the correction for the cell's size, mostly for the ions' polarisation beyond it. The motion and its forces are only those within the cell. By the forces that set off that motion, the phonons' mean energy is 80 meV, and so the Huang–Rhys factor is 16. That makes the band 0.75 eV wide at half its height in the cold, and 0.79 eV at 300 K. The two states' parabolas cross 9.9 eV up, which is the classical barrier to capture without light. Any error in HSE06's gap passes into these energies.", "At a charge of +1 at least one starting structure didn't settle, or moved atoms too far out for this cell, and is left out. The search stops at a charge of −1, though the defect may have room for more electrons. So a level may be missing where the Fermi level is high. Runs beyond it were made, but some didn't settle or moved atoms too far out for this cell."], "on DD-RSH-CAM": ["The defect's levels aren't settled, since at a charge of +1 a run didn't finish or didn't settle. The study goes on without counting those runs of the defect, so none of the numbers below is settled.", "Our DFT code then relaxed the perfect cell and four of the defect's structures in DD-RSH-CAM, on the same lattice. The perfect cell's atoms moved by up to 0.14 Å, which gained 0.98 eV, and the defect's structures were given the same moves beforehand. The valence-band top and the gap of 15.53 eV are DD-RSH-CAM's by our DFT code for the crystal's own cell, whose atoms were relaxed likewise, but on a k-mesh and with its symmetry kept. That widened the gap by 0.12 eV. DD-RSH-CAM's share of exact exchange falls from 100% at short range to 51% at long range, which is the inverse of the crystal's electronic permittivity, and is half way between at 0.3 Å.", "At each structure's end our DFT code searched for a lower electronic state, with the net spin free. The atoms were held in that search, so it can miss a state that is lower only once they have moved. For the states that count it found none more than 0.03 eV lower.", "As the Fermi level rises through the gap, the defect's charge goes from +1 to 0, then −1. (+1/0) lies 2.89 eV above the valence-band top and 12.64 eV below the conduction-band bottom. (0/−1) lies 4.40 eV above the valence-band top and 11.13 eV below the conduction-band bottom.", "That puts (0/−1) 6.89 eV below HSE06's conduction-band bottom. That study's energy at a charge of 0 isn't plain r²SCAN's, whose self-interaction tends to spread a carrier. The trapped hole's energy is taken from its orbital, as calculated in the same structure without that carrier.", "At a charge of −1, it has 6 F at 2.11 Å, where Al had 6 F at 1.77 Å. At a charge of 0, with one unpaired electron and 79% of the atoms' spin on one Cd and two F, it has 6 F at 1.94 to 2.07 Å, where Al had 6 F at 1.77 Å. At a charge of +1, with two unpaired electrons and 95% of the atoms' spin on one Cd and six F, it has 6 F at 1.96 Å, where Al had 6 F at 1.77 Å.", "The defect's own relaxation in DD-RSH-CAM gained 0.44 eV at +1, 0.33 eV at 0 and 0.12 eV at −1. Methods can differ by half an eV or more on such a carrier, even on one structure.", "At a charge of 0 the defect can capture an electron from the conduction-band bottom, which frees 11.13 eV. Its luminescence isn't settled, since its levels aren't, so these numbers are only for information. The atoms then move, by 1.8 amu^½ Å in mass-weighted distance, and give 1.69 eV to phonons, so the emission peaks at 9.44 eV. Of that relaxation, 0.64 eV is the correction for the cell's size, mostly for the ions' polarisation beyond it. The motion and its forces are only those within the cell. By the forces that set off that motion, the phonons' mean energy is 87 meV, and so the Huang–Rhys factor is 19. That makes the band 0.90 eV wide at half its height in the cold, and 0.94 eV at 300 K. The two states' parabolas cross 13.1 eV up, which is the classical barrier to capture without light. Any error in DD-RSH-CAM's gap passes into these energies.", "At a charge of +1 at least one starting structure didn't settle, or moved atoms too far out for this cell, and is left out. The search stops at a charge of −1, though the defect may have room for more electrons. So a level may be missing where the Fermi level is high. Runs beyond it were made, but some didn't settle or moved atoms too far out for this cell."]}, "run_times": ["HSE06 single point, with a search for lower states, in our DFT code, 2 runs (64 atoms): 54 to 109 s each on 8 vCPUs (AMD EPYC).", "HSE06 relaxation, with a search for lower states, in our DFT code, 5 runs (64 atoms): 71 to 1,770 s each on 8 vCPUs (AMD EPYC, Intel Xeon).", "HSE06 band edges of the host in our DFT code (8 atoms): 6 s on 16 vCPUs (AMD EPYC).", "HSE06 relaxation of the host's own cell in our DFT code (8 atoms): 19 s on 8 vCPUs (AMD EPYC).", "HSE06 band edges of the host in our DFT code (8 atoms): 10 s on 8 vCPUs (AMD EPYC).", "DD-RSH-CAM single point, with a search for lower states, in our DFT code, 2 runs (64 atoms): 190 s each on 8 vCPUs (AMD EPYC, Intel Xeon).", "DD-RSH-CAM relaxation, with a search for lower states, in our DFT code, 5 runs (64 atoms): 182 to 1,469 s each on 8 vCPUs (AMD EPYC, Intel Xeon).", "DD-RSH-CAM band edges of the host in our DFT code (8 atoms): 11 s on 16 vCPUs (AMD EPYC).", "DD-RSH-CAM relaxation of the host's own cell in our DFT code (8 atoms): 32 s on 8 vCPUs (AMD EPYC).", "DD-RSH-CAM band edges of the host in our DFT code (8 atoms): 18 s on 8 vCPUs (AMD EPYC)."]}